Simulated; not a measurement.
{"formula": "PdSn2", "space_group": "I4_1/acd", "property": "Mössbauer parameters", "of": {"nucleus": "119Sn"}, "method": {"name": "r²SCAN", "program": "dft", "known_error": "In our tests its isomer shifts missed 27 measured ones by 0.12 mm/s on average, and its splittings were typically a quarter off, and too large for tin(II)."}, "notes": ["The parameters are for atoms at rest. The splitting has the sign of eQVzz, for the excited nucleus's tabulated quadrupole moment Q of −132 mb (Stone, IAEA, INDC(NDS)-0833, 2021). A site's number counts its element's sites in the structure's order.", "The isomer shift is against CaSnO₃ or SnO₂, from the density at the nucleus by a straight line that is fitted to measured shifts. How well it ranks similar crystals hasn't been tested.", "Spin–orbit coupling is left out, which can move the gradients at and beside Sn. In our tests it moved some heavy elements' by next to nothing, and Bi's in Bi₂Se₃ by over half.", "The remaining notes are on the crystal's structure and ground state.", "A real form can lie above another if it is made at high pressure or temperature. DFT can also misrank two forms, as r²SCAN puts rutile above anatase, and hcp Co above bcc."], "structure": {"origin_choice": 2, "cell": {"a": 6.532, "c": 24.562}, "sites": [["Pd", "16d", 0, 0.25, 0.3166], ["Sn", "16e", 0.2509, 0, 0.25], ["Sn", "16f", 0.1589, 0.4089, 0.125]], "relaxed_in": "r²SCAN", "starting_structure": "a measured one from the Crystallography Open Database"}, "values": {"sites": {"Sn1": {"isomer_shift_mm_per_s": 2.3, "quadrupole_splitting_mm_per_s": 0.16, "Vzz_1e21_V_per_m2": -1.87, "asymmetry": 0.41, "Vzz_axis": "at 73° to its shortest bond (to Pd)"}, "Sn2": {"isomer_shift_mm_per_s": 2.25, "quadrupole_splitting_mm_per_s": -0.74, "Vzz_1e21_V_per_m2": 8.96, "asymmetry": 0.03, "Vzz_axis": "along c"}}, "mean_isomer_shift_mm_per_s": 2.27}, "ground_state": {"method": "r²SCAN", "program": "dft", "energy_above_hull_meV_per_atom": 7, "magnetic_order": "none"}, "notes_on_the_results": {"notes": ["By Löwdin's projections, Sn1's valence shell holds 1.51 s and 2.50 p electrons, of which the p orbital along the axis of Vzz holds 0.85 electrons, and the two across it 0.82 each on average; Sn2's valence shell holds 1.50 s and 2.52 p electrons, of which the p orbital along the axis of Vzz holds 0.77 electrons, and the two across it 0.87 each on average. These counts move charge from anions to cations, so they compare only between sites with like neighbours, and to about 0.03 electron. So small an imbalance says little about the gradient. In a few test crystals an s electron was worth about +3.6 mm/s of shift, and a p electron −0.4.", "The remaining notes are on the crystal's structure and ground state.", "The crystal lies 7 meV per atom above another structure of this formula, one built by analogy with a form of PtSn₂, in space group Fm-3m."]}, "run_times": {"this_property": ["r²SCAN single point with electric field gradients, 2 runs (24 atoms): 22 s (243 k-points) and 24 s (392 k-points) on 16 vCPUs.", "r²SCAN single point (24 atoms, 243 k-points): 27 s on 16 vCPUs (AMD EPYC).", "Together these used 19 vCPU-minutes."]}}